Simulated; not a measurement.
{"formula": "Mg6CrS8", "space_group": "Fm-3m", "property": "band gap", "method": {"name": "HSE06, without phonons or spin–orbit coupling", "program": "dft", "known_error": "In our tests HSE06 left no gap in two magnets that are measured to have one of about 1 eV or more."}, "notes": ["The calculation keeps the crystal's symmetry, so it could miss a gap that needs orbitals or charges to order, or atoms to pair.", "The remaining notes are on the crystal's structure and ground state.", "Without a U, r²SCAN can turn an insulating sulfide or selenide with moments into a metal, as r²SCAN did GaV₄S₈ in our tests, though most such metals had no gap in HSE06 either.", "r²SCAN can give a metal moments that are too large, or that the real one lacks, and can choose the wrong order."], "caution": "The crystal's structure or ground state is in some doubt; see the notes after the results.", "values": {"band_gap_eV": 0.0}, "structure": {"cell": {"a": 10.315}, "sites": [["Mg", "24d", 0, 0.25, 0.25], ["Cr", "4a", 0, 0, 0], ["S", "8c", 0.25, 0.25, 0.25], ["S", "24e", 0.2359, 0, 0]], "relaxed_in": "r²SCAN", "starting_structure": "a calculated one from the Alexandria database"}, "ground_state": {"method": "r²SCAN", "program": "dft", "energy_above_hull_meV_per_atom": 71, "band_gap_eV": 0.0, "magnetic_order": "ferromagnetic", "kind_of_order_is_decided_in_this_method": false}, "notes_on_the_results": {"notes": ["It isn't counted as a half-metal in HSE06: the minority spin has a gap of 3.89 eV, but the Fermi level lies at or beyond its lower edge.", "The remaining notes are on the crystal's structure and ground state.", "The magnetic order is undecided, since the lowest states are too close to rank with confidence.", "The ground state's Fermi level lies about 0.2 eV below a gap of about 2.1 eV, with 1 hole between them for every 15 atoms."]}, "run_times": {"this_property": ["HSE06 single point with band energies (15 atoms, 4×4×4 k-mesh, bands at 2 k-points, spin-polarised): 50 s on 16 vCPUs (AMD EPYC).", "HSE06 single point with band energies (15 atoms, 4×4×4 k-mesh, bands at 2 k-points, spin-polarised): 40 s on 32 vCPUs (AMD EPYC).", "PBEsol+U single point, 6 runs (15 atoms, 2×2×2 k-mesh, spin-polarised): 6 to 10 s each on 4 vCPUs (AMD EPYC), summing to 49 s.", "PBEsol+U search for the lowest filling of the orbitals (15 atoms, 2×2×2 k-mesh, spin-polarised, light settings): 5 s on 4 vCPUs (AMD EPYC).", "Together these used 38 vCPU-minutes."]}}